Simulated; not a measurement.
{"formula": "CrNbSe4", "space_group": "P2/m", "property": "plasma frequency and Fermi velocity", "method": {"name": "r²SCAN+rVV10", "program": "The DFT code and BoltzTraP2 26.3.1", "known_error": "In our tests on 28 metals, its plasma frequencies missed the measured ones by 13% in the median and were mostly too high, most of all in the magnets Fe and FeSn, at 1.7 and 2.6 times the measured."}, "notes": ["BoltzTraP2 interpolated the bands from 1644 irreducible k-points. The sums over the Fermi surface are at 300 K, without spin–orbit coupling. The plasma frequency is Drude's, unscreened. All electrons are taken to have one mean free path λ, which isn't calculated. Correlations that make electrons heavier are left out.", "These are the figures of the magnetic order that is given, and can change much with that order.", "The remaining notes are on the crystal's structure and ground state.", "Without a U, r²SCAN+rVV10 can turn an insulating sulfide or selenide with moments into a metal, as r²SCAN did GaV₄S₈ in our tests, though most such metals had no gap in HSE06 either.", "r²SCAN+rVV10 can give a metal moments that are too large, or that the real one lacks, and can choose the wrong order."], "structure": {"cell": {"a": 6.049, "b": 3.497, "c": 6.617, "beta": 106.63}, "sites": [["Cr", "1a", 0, 0, 0], ["Nb", "1e", 0.5, 0.5, 0], ["Se", "2m", 0.2455, 0, 0.7496], ["Se", "2n", 0.2372, 0.5, 0.2433]], "relaxed_in": "r²SCAN+rVV10", "starting_structure": "a calculated one from the Alexandria database"}, "values": {"plasma_frequency_eV": 2.08, "rms_fermi_velocity_1e5_m_per_s": 5.35, "resistivity_times_mean_free_path_1e-16_ohm_m2": 62.9, "lowest_plasma_frequency_eV": 0.36, "highest_plasma_frequency_eV": 2.93, "resistivity_times_mean_free_path_along_best_axis_1e-16_ohm_m2": 32.5, "resistivity_times_mean_free_path_along_worst_axis_1e-16_ohm_m2": null}, "ground_state": {"method": "r²SCAN+rVV10", "program": "dft", "energy_above_hull_meV_per_atom": 34, "magnetic_order": "antiferromagnetic"}, "notes_on_the_results": {"notes": ["The plasma frequency is 2.93 eV along b, 2.07 along a and 0.36 normal to the ab plane, with a root mean square of 2.08. On their own k-mesh, these sums have 0.13 states per eV and atom at the Fermi level.", "The resistivity times λ is 32.5 × 10⁻¹⁶ Ω m² along b, 61.0 along a and 1900 normal to the ab plane, with a harmonic mean of 62.9. A product of over 999 isn't given as a value, since it is only rough, and the k-mesh's noise can make it far too low."]}, "run_times": {"this_property": ["r²SCAN+rVV10 single point with band energies, 9 runs (12 atoms, 336 k-points, spin-polarised): from 37 s (bands at 87 k-points) to 85 s (bands at 320 k-points) on 16 vCPUs, summing to 9.3 min.", "BoltzTraP2, band interpolation and Boltzmann transport, 4 runs (12 atoms, 12 bands): from 5 s (87 irreducible k-points) to 22 s (1,644 irreducible k-points) on 4 vCPUs (AMD EPYC), summing to 40 s.", "Together these used 2.5 vCPU-hours."]}}